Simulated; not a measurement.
{"formula": "Hg2CdZnS4", "space_group": "I-42m", "property": "vacancy", "of": {"defect": "Cd vacancy", "charge": 0}, "method": {"name": "r²SCAN supercell, relaxed in a fixed cell", "program": "dft", "known_error": "In 25 pure metals the vacancy's energy was 0.3 eV from the measured one on average and up to 1.1 eV off, and five vacancies other than O's in compounds with a gap were 0.2 to 1.1 eV too low; no alloy or metallic compound was checked, and of magnetic compounds only two oxides, whose O vacancies were 0.3 and 0.9 eV too high."}, "notes": ["It is in a supercell of 64 atoms that repeats every 11.6 Å.", "In the compound the chemical potential of Cd is at most its element's, and wherever it is lower, the vacancy costs less by as much.", "Only the neutral defect was calculated, though in a crystal with a gap a charged one may cost less.", "The values leave out spin–orbit coupling."], "caution": "Some of these results are doubtful; see the notes after them.", "structure": {"cell": {"a": 5.783, "c": 11.514}, "sites": [["Hg", "4d", 0, 0.5, 0.25], ["Cd", "2a", 0, 0, 0], ["Zn", "2b", 0, 0, 0.5], ["S", "8i", 0.2349, 0.2349, 0.3835]], "relaxed_in": "r²SCAN", "starting_structure": "a calculated one from the Alexandria database"}, "values": {"formation_energy_with_its_atom_put_in_its_element_eV": 3.58, "element_as": "hcp Cd (space group P6_3/mmc)", "change_of_net_moment_muB": 0.0}, "ground_state": {"method": "r²SCAN", "program": "dft", "energy_above_hull_meV_per_atom": 24, "magnetic_order": "none"}, "notes_on_the_results": {"notes": ["With no atom moved, it would take 4.26 eV in a run without spin, and perhaps far less with spin.", "Relaxing moves the nearest atoms: 4 S by 0.15 to 0.62 Å inwards. The only distance that shortens by 0.4 Å or more, to under 3.6 Å, is S–S, from 4.07 to 2.11 Å. Further out, 2 Hg move by 0.6 Å.", "The crystal's gap in r²SCAN is 0.76 eV, and the vacancy leaves no level deep in it, and no free electrons or holes.", "A learned potential (PET-OMat) gave DFT its first guess. It also pushed the atoms around this vacancy to look for other minima, and the lowest that it reached in that way led DFT to the form that counts. Such a search can miss a still lower one. Two further starting structures for DFT had a new bond between two of the vacancy's anions. Those gave no clearly lower form. Also relaxed: the same site from its first guess, 0.19 eV higher (its largest move is S's 0.19 Å); the same site from a starting structure with bonded anions, 0.26 eV higher (its largest move is S's 1.13 Å and its shortest new contact is S–S at 2.09 Å).", "The remaining notes are on the crystal's structure and ground state.", "Without spin–orbit coupling, a narrow gap in r²SCAN of a compound of Sb, Te, Hg or Tl can be too wide as well as too narrow."]}, "run_times": {"this_property": ["The learned potential PET-OMat, relaxations of a supercell with a vacancy (63 atoms, 1 defect position): 41 s on 16 vCPUs (AMD EPYC).", "r²SCAN relaxation in a fixed cell, 5 runs (9 k-points): from 28 s (63 atoms, 5 steps) to 54 s (63 atoms, 8 steps) on 16 vCPUs (AMD EPYC), summing to 3.8 min.", "r²SCAN single point, 10 runs (63 atoms): from 17 s (9 k-points) to 63 s (9 k-points, spin-polarised) on 16 vCPUs (AMD EPYC), summing to 7.5 min.", "r²SCAN single point (8 atoms, 72 k-points): 10 s on 4 vCPUs (AMD EPYC).", "Together these used 3.2 vCPU-hours.", "Its runs, timed or not, include those on the perfect crystal, but not any shared ones behind its element's energy."]}}